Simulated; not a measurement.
{"formula": "Ti4V2In3C3", "space_group": "C2/c", "property": "Bader charges", "method": {"name": "r²SCAN, with Bader's analysis of the density", "program": "our DFT code", "known_error": "In our tests on over 100 crystals, our DFT code's and VASP's mean charges of an element differed by 0.01 e in the median, and by about 0.3 e at most, in perchlorates, where our DFT code's match a calculation with all the electrons."}, "notes": ["A Bader charge is not an oxidation state: in a salt it's usually smaller, and in an alloy it also counts how the atoms share the space.", "Our own script averages the atoms' charges, and gives any maximum of the density on a bond between two like atoms of a non-metal or metalloid to those atoms.", "Electrons between the atoms, as in an electride, count as an atom's unless the density has a maximum there."], "values": {"mean_charges_e": {"Ti": 1.47, "V": 1.19, "In": -0.73, "C": -2.03}, "mean_basin_volumes_Å3": {"Ti": 10.0, "V": 10.6, "In": 24.3, "C": 12.8}}, "structure": {"cell": {"a": 9.276, "b": 5.359, "c": 14.216, "beta": 102.58}, "sites": [["Ti", "8f", 0.1105, 0.0797, 0.0809], ["Ti", "8f", 0.2212, 0.0851, 0.419], ["V", "8f", 0.0608, 0.4151, 0.9272], ["In", "4e", 0, 0.9056, 0.25], ["In", "8f", 0.1612, 0.4218, 0.2492], ["C", "4c", 0.25, 0.25, 0], ["C", "8f", 0.0817, 0.2548, 0.5]], "relaxed_in": "r²SCAN", "starting_structure": "a calculated one from the Open Quantum Materials Database"}, "ground_state": {"method": "r²SCAN", "program": "our DFT code", "energy_above_hull_meV_per_atom": 0, "magnetic_order": "none"}, "run_times": {"this_property": ["Our DFT code, r²SCAN single point with Bader charges (24 atoms, 243 k-points): 17 s on 16 vCPUs (AMD EPYC)."]}}